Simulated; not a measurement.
{"series": "Ions by the loss of NHMe from Al(NHMe)X2, in the gas", "what_changes": "the ligand X", "about": "These values are gathered from the members' own records, and the series may have further members that aren't given here. A pair of members is compared in the methods that have both. The methods disagree on it if two put it in opposite orders, each by more than any stated margin, and it's otherwise too close to tell if one is within that margin. Signs are counted likewise. A percentage is null where the mean size is within the margin. Agreement between methods doesn't show that they're right.", "quantities": [{"quantity": "the threshold at 0 K of dissociative attachment, with the electron on what is lost, in eV", "methods_and_checks": ["A threshold is the least energy that an electron has to bring for the parts at rest, with no barrier or resonance calculated, and a negative one means that the step gives out energy. Single points in PySCF, in a triple-zeta basis with diffuse functions (quadruple zeta for CCSD(T)), on ωB97X-D3(BJ) structures, with a shared spin–orbit shift and, unless the value is vertical, zero-point energy. A member may never have been made. Each ion has the lowest form that any start reached. Other isomers weren't searched for, and may lie lower. Thresholds of attachment aren't checked against measurements."], "members": [{"member": "e⁻ + AlH2(NHMe) → AlH2 + NHMe⁻ (X = H)", "ωB97M-V": 4.0, "PBE0-D3(BJ)": 3.84, "r²SCAN-D4": 3.8, "B2GP-PLYP-D3(BJ)": 3.97, "CCSD(T)": 3.94}, {"member": "e⁻ + AlMe2(NHMe) → AlMe2 + NHMe⁻ (X = Me)", "ωB97M-V": 4.03, "PBE0-D3(BJ)": 3.85, "r²SCAN-D4": 3.81, "B2GP-PLYP-D3(BJ)": 3.97, "CCSD(T)": 3.97}, {"member": "e⁻ + AlCl2(NHMe) → AlCl2 + NHMe⁻ (X = Cl)", "ωB97M-V": 3.93, "PBE0-D3(BJ)": 3.77, "r²SCAN-D4": 3.72, "B2GP-PLYP-D3(BJ)": 3.89, "CCSD(T)": 3.89}], "agreement": {"margin": 0.05, "all methods": {"on_each_member's_sign": {"agree": 3, "disagree": 0}, "on_each_pair's_order": {"agree": 1, "disagree": 0, "too_close_to_tell": 2}}, "PBE0-D3(BJ) against ωB97M-V": {"on_each_member's_sign": {"agree": 3, "disagree": 0}, "on_each_pair's_order": {"agree": 2, "disagree": 0, "too_close_to_tell": 1}, "mean_difference": -0.167, "mean_absolute_difference_as_percent_of_the_mean_size": 4.2, "mean_absolute_difference_in_changes_between_members_as_percent_of_their_mean_size": 20.0}, "r²SCAN-D4 against ωB97M-V": {"on_each_member's_sign": {"agree": 3, "disagree": 0}, "on_each_pair's_order": {"agree": 2, "disagree": 0, "too_close_to_tell": 1}, "mean_difference": -0.21, "mean_absolute_difference_as_percent_of_the_mean_size": 5.3, "mean_absolute_difference_in_changes_between_members_as_percent_of_their_mean_size": 20.0}, "B2GP-PLYP-D3(BJ) against ωB97M-V": {"on_each_member's_sign": {"agree": 3, "disagree": 0}, "on_each_pair's_order": {"agree": 2, "disagree": 0, "too_close_to_tell": 1}, "mean_difference": -0.0433, "mean_absolute_difference_as_percent_of_the_mean_size": 1.1, "mean_absolute_difference_in_changes_between_members_as_percent_of_their_mean_size": 30.0}, "CCSD(T) against ωB97M-V": {"on_each_member's_sign": {"agree": 3, "disagree": 0}, "on_each_pair's_order": {"agree": 1, "disagree": 0, "too_close_to_tell": 2}, "mean_difference": -0.0533, "mean_absolute_difference_as_percent_of_the_mean_size": 1.3, "mean_absolute_difference_in_changes_between_members_as_percent_of_their_mean_size": 20.0}}}, {"quantity": "the threshold at 0 K of dissociative ionisation, in eV", "methods_and_checks": ["A threshold is the least energy that an electron has to bring for the parts at rest, with no barrier or resonance calculated, and a negative one means that the step gives out energy. Single points in PySCF, in a triple-zeta basis with diffuse functions (quadruple zeta for CCSD(T)), on ωB97X-D3(BJ) structures, with a shared spin–orbit shift and, unless the value is vertical, zero-point energy. A member may never have been made. Each ion has the lowest form that any start reached. Other isomers weren't searched for, and may lie lower. The check that follows covers only the members that are marked as within it. On 16 measured thresholds of dissociative ionisation (of halomethanes, three hydrides and three carbonyls), ωB97M-V is off by a mean of 0.25 eV (2.1%), which passes the limit of 3% that was set beforehand, as do its trends."], "members": [{"member": "e⁻ + AlH2(NHMe) → AlH2⁺ + NHMe + 2 e⁻ (X = H)", "ωB97M-V": 11.36, "PBE0-D3(BJ)": 11.33, "r²SCAN-D4": 11.34, "B2GP-PLYP-D3(BJ)": 11.39, "CCSD(T)": 11.48}, {"member": "e⁻ + AlMe2(NHMe) → AlMe2⁺ + NHMe + 2 e⁻ (X = Me)", "ωB97M-V": 10.42, "PBE0-D3(BJ)": 10.32, "r²SCAN-D4": 10.33, "B2GP-PLYP-D3(BJ)": 10.43, "CCSD(T)": 10.58}, {"member": "e⁻ + AlCl2(NHMe) → AlCl2⁺ + NHMe + 2 e⁻ (X = Cl)", "ωB97M-V": 12.05, "PBE0-D3(BJ)": 11.98, "r²SCAN-D4": 11.93, "B2GP-PLYP-D3(BJ)": 12.07, "CCSD(T)": 12.14}], "agreement": {"margin": 0.05, "all methods": {"on_each_member's_sign": {"agree": 3, "disagree": 0}, "on_each_pair's_order": {"agree": 3, "disagree": 0}}, "PBE0-D3(BJ) against ωB97M-V": {"on_each_member's_sign": {"agree": 3, "disagree": 0}, "on_each_pair's_order": {"agree": 3, "disagree": 0}, "mean_difference": -0.0667, "mean_absolute_difference_as_percent_of_the_mean_size": 0.6, "mean_absolute_difference_in_changes_between_members_as_percent_of_their_mean_size": 4.3}, "r²SCAN-D4 against ωB97M-V": {"on_each_member's_sign": {"agree": 3, "disagree": 0}, "on_each_pair's_order": {"agree": 3, "disagree": 0}, "mean_difference": -0.0767, "mean_absolute_difference_as_percent_of_the_mean_size": 0.7, "mean_absolute_difference_in_changes_between_members_as_percent_of_their_mean_size": 6.1}, "B2GP-PLYP-D3(BJ) against ωB97M-V": {"on_each_member's_sign": {"agree": 3, "disagree": 0}, "on_each_pair's_order": {"agree": 3, "disagree": 0}, "mean_difference": 0.02, "mean_absolute_difference_as_percent_of_the_mean_size": 0.2, "mean_absolute_difference_in_changes_between_members_as_percent_of_their_mean_size": 1.2}, "CCSD(T) against ωB97M-V": {"on_each_member's_sign": {"agree": 3, "disagree": 0}, "on_each_pair's_order": {"agree": 3, "disagree": 0}, "mean_difference": 0.123, "mean_absolute_difference_as_percent_of_the_mean_size": 1.1, "mean_absolute_difference_in_changes_between_members_as_percent_of_their_mean_size": 4.3}}}, {"quantity": "the threshold at 0 K of dissociative attachment, with the electron on what remains, in eV", "methods_and_checks": ["A threshold is the least energy that an electron has to bring for the parts at rest, with no barrier or resonance calculated, and a negative one means that the step gives out energy. Single points in PySCF, in a triple-zeta basis with diffuse functions (quadruple zeta for CCSD(T)), on ωB97X-D3(BJ) structures, with a shared spin–orbit shift and, unless the value is vertical, zero-point energy. A member may never have been made. Each ion has the lowest form that any start reached. Other isomers weren't searched for, and may lie lower. Thresholds of attachment aren't checked against measurements."], "members": [{"member": "e⁻ + AlH2(NHMe) → AlH2⁻ + NHMe (X = H)", "ωB97M-V": 3.28, "PBE0-D3(BJ)": 3.12, "r²SCAN-D4": 3.12, "B2GP-PLYP-D3(BJ)": 3.4, "CCSD(T)": 3.26}, {"member": "e⁻ + AlMe2(NHMe) → AlMe2⁻ + NHMe (X = Me)", "ωB97M-V": 3.49, "PBE0-D3(BJ)": 3.35, "r²SCAN-D4": 3.35, "B2GP-PLYP-D3(BJ)": 3.53, "CCSD(T)": 3.42}, {"member": "e⁻ + AlCl2(NHMe) → AlCl2⁻ + NHMe (X = Cl)", "ωB97M-V": 1.89, "PBE0-D3(BJ)": 1.82, "r²SCAN-D4": 1.88, "B2GP-PLYP-D3(BJ)": 2.01, "CCSD(T)": 1.98}], "agreement": {"margin": 0.05, "all methods": {"on_each_member's_sign": {"agree": 3, "disagree": 0}, "on_each_pair's_order": {"agree": 3, "disagree": 0}}, "PBE0-D3(BJ) against ωB97M-V": {"on_each_member's_sign": {"agree": 3, "disagree": 0}, "on_each_pair's_order": {"agree": 3, "disagree": 0}, "mean_difference": -0.123, "mean_absolute_difference_as_percent_of_the_mean_size": 4.3, "mean_absolute_difference_in_changes_between_members_as_percent_of_their_mean_size": 5.6}, "r²SCAN-D4 against ωB97M-V": {"on_each_member's_sign": {"agree": 3, "disagree": 0}, "on_each_pair's_order": {"agree": 3, "disagree": 0}, "mean_difference": -0.103, "mean_absolute_difference_as_percent_of_the_mean_size": 3.6, "mean_absolute_difference_in_changes_between_members_as_percent_of_their_mean_size": 9.4}, "B2GP-PLYP-D3(BJ) against ωB97M-V": {"on_each_member's_sign": {"agree": 3, "disagree": 0}, "on_each_pair's_order": {"agree": 3, "disagree": 0}, "mean_difference": 0.0933, "mean_absolute_difference_as_percent_of_the_mean_size": 3.2, "mean_absolute_difference_in_changes_between_members_as_percent_of_their_mean_size": 5.0}, "CCSD(T) against ωB97M-V": {"on_each_member's_sign": {"agree": 3, "disagree": 0}, "on_each_pair's_order": {"agree": 3, "disagree": 0}, "mean_difference": 0.0, "mean_absolute_difference_as_percent_of_the_mean_size": 2.1, "mean_absolute_difference_in_changes_between_members_as_percent_of_their_mean_size": 10.0}}}]}